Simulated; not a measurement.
{"formula": "Ta2Co", "space_group": "I4/mcm", "property": "Bader charges", "method": {"name": "r²SCAN, with Bader's analysis of the density", "program": "our DFT code", "known_error": "In our tests on over 100 crystals, our DFT code's and VASP's mean charges of an element differed by 0.01 e in the median, and by about 0.3 e at most, in perchlorates, where our DFT code's match a calculation with all the electrons."}, "notes": ["A Bader charge is not an oxidation state: in a salt it's usually smaller, and in an alloy it also counts how the atoms share the space.", "Our own script averages the atoms' charges, and gives any maximum of the density on a bond between two like atoms of a non-metal or metalloid to those atoms.", "Electrons between the atoms, as in an electride, count as an atom's unless the density has a maximum there.", "The values leave out spin–orbit coupling."], "structure": {"cell": {"a": 6.079, "c": 4.965}, "sites": [["Ta", "8h", 0.1614, 0.6614, 0], ["Co", "4a", 0, 0, 0.25]], "relaxed_in": "r²SCAN", "starting_structure": "a measured one from the Crystallography Open Database"}, "values": {"mean_charges_e": {"Ta": 0.65, "Co": -1.3}, "mean_basin_volumes_Å3": {"Ta": 15.9, "Co": 14.2}}, "ground_state": {"method": "r²SCAN", "program": "our DFT code", "energy_above_hull_meV_per_atom": 0, "magnetic_order": "none"}, "run_times": {"this_property": ["Our DFT code, r²SCAN single point with Bader charges (6 atoms, 10×10×10 k-mesh): 41 s on 4 vCPUs (Intel Xeon)."]}}